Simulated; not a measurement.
{"formula": "Co2(TeO3)F2", "space_group": "Pnma", "property": "surface energy and band edges", "of": {"face": "(0 1 1)", "termination": "O, with Te at 0.17 Å beneath it as cut"}, "method": {"name": "r²SCAN+U (U = 2.3 eV on Co) on a slab", "program": "dft", "known_error": "Magnets with a gap are untested, and on ten faces of other crystals ionisation energies were on average 0.8 eV too low in r²SCAN and 0.4 eV off in HSE06, and up to 1.7 and 1.1 too low. No slab in those tests had a U."}, "notes": ["The slab was started in the crystal's magnetic order, and no other was tried at the face.", "The moments are sizes, for each element's outermost atoms, however deep those lie. Each is within a sphere whose radius is about 0.4 of its atom's shortest bond, so a change in that bond at the face changes the value by that alone.", "The cut breaks 4.7 Co–F (2.16 Å) and 4.7 Co–O (2.08 Å) bonds per nm², for the two new faces together.", "The slab is bare and stoichiometric. A learned potential (PET-OMat) chose its cut and starting positions, from which r²SCAN+U relaxed it, with its middle held. A reconstruction may have been missed.", "The values leave out spin–orbit coupling.", "The remaining notes are on the crystal's structure and ground state.", "In our tests on oxides, the gap in r²SCAN with a U missed measured ones by 0.5 eV on average, and was about as often too wide as too narrow.", "r²SCAN+U can choose the wrong magnetic order, or give one to a crystal that really has none."], "caution": "Some of these results are doubtful; see the notes after them.", "structure": {"cell": {"a": 7.444, "b": 10.227, "c": 5.291}, "sites": [["Co", "8d", 0.0866, 0.0666, 0.2422], ["Te", "4c", 0.3013, 0.25, 0.6817], ["O", "4c", 0.1467, 0.25, 0.3935], ["O", "8d", 0.0407, 0.6166, 0.0842], ["F", "8d", 0.1619, 0.5419, 0.5752]], "relaxed_in": "r²SCAN+U (U = 2.3 eV on Co)", "starting_structure": "a measured one from the Crystallography Open Database", "slab": {"atoms": 160, "thickness_A": 23.5, "surface_cell": {"a": 7.44, "b": 11.51, "gamma": 90.0}}}, "values": {"surface_energy_J_per_m2": 0.5, "ionisation_energy_eV": 6.11, "electron_affinity_eV": 2.59, "gap_at_face_eV": 3.51, "tensile_surface_stress_averaged_over_directions_N_per_m": 1.0, "outer_atoms_move_out_from_slab_middle_A": {"O": -0.07}, "moment_within_spheres_of_topmost_atoms_μB": {"Co": 2.56}, "their_moment_within_spheres_in_the_crystal_μB": {"Co": 2.62}}, "ground_state": {"method": "r²SCAN+U", "program": "dft", "energy_above_hull_meV_per_atom": 0, "magnetic_order": "antiferromagnetic"}, "notes_on_the_results": {"notes": ["A calculation of the band edges in HSE06 failed.", "In the slab's middle, the orbitals that have a U started from the crystal's own filling. Near its faces they went on from a thinner slab's, which had started from that too. The free atoms were slightly shaken. Some or all of the outer Co ions ended in another filling than the crystal's. The outer ions' other fillings weren't searched, and one may lie lower."]}, "run_times": {"this_property": ["The learned potential PET-OMat, first guess at the structure, which DFT may not use (32 atoms): 9 s on 4 vCPUs (Intel Xeon).", "The learned potential PET-OMat, screening and relaxations of candidate slabs, 4 runs: from 77 s (at most 96 atoms, 1 face) to 8.8 min (at most 96 atoms, 10 faces) on 16 vCPUs (AMD EPYC), summing to 19 min.", "r²SCAN+U relaxation in a fixed cell, 11 runs (spin-polarised): from 59 s (32 atoms, 30 k-points, 5 steps) to 14 min (160 atoms, 6 k-points, cell with vacuum, 6 steps) on 16 vCPUs (AMD EPYC), summing to 55 min.", "r²SCAN+U single point, 15 runs (spin-polarised): from 17 s (32 atoms, 6 k-points, cell with vacuum) to 8.6 min (160 atoms, 6 k-points, cell with vacuum) on 16 vCPUs, summing to 21 min.", "r²SCAN+U single point with band energies, 5 runs (spin-polarised): from 12 s (32 atoms, 18 k-points, bands at 1 k-point) to 15 min (160 atoms, 6 k-points, bands at 17 k-points, cell with vacuum) on 16 vCPUs (AMD EPYC), summing to 28 min.", "r²SCAN+U single point with band energies (32 atoms, 16 k-points, bands at 1 k-point, spin-polarised): 44 s on 4 vCPUs (AMD EPYC).", "HSE06 single point with band energies (32 atoms, 18 k-points, bands at 1 k-point, spin-polarised): 1.7 min on 16 vCPUs (AMD EPYC).", "HSE06 single point, out of memory (96 atoms, 4 k-points, spin-polarised, cell with vacuum): 54 s on 16 vCPUs (AMD EPYC).", "HSE06 single point, 2 runs (32 atoms, 6 k-points, spin-polarised, cell with vacuum): 31 to 34 min each on 16 vCPUs (AMD EPYC).", "HSE06 single point (64 atoms, 4 k-points, spin-polarised, cell with vacuum): 2.7 h on 32 vCPUs (AMD EPYC).", "Together these used 136 vCPU-hours.", "These runs were for 4 cuts of its faces together."]}}